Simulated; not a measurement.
{"formula": "SmIrSi3", "space_group": "I4mm", "property": "electric field gradients and quadrupole couplings", "method": {"name": "r²SCAN", "program": "our DFT code", "known_error": "These runs use's own PAW data, which differ from the ground state's."}, "notes": ["The gradients are for atoms at rest. Vzz is the tensor's principal value of largest size. A coupling is the size of eQVzz/h, for the isotope's tabulated quadrupole moment Q (Stone, IAEA, INDC(NDS)-0833, 2021). A site's number counts its element's sites in the structure's order.", "Spin–orbit coupling is left out, which can move the gradients at and beside Ir. In our tests it moved some heavy elements' by next to nothing, and Bi's in Bi₂Se₃ by over half.", "In our tests on five metals of lanthanides with 4f in the core, each relaxed in both codes, our DFT code's and VASP's gradients at atoms other than the lanthanide and Pt differed by up to a quarter, and small ones and their asymmetries by more.", "Any hyperfine field from the 4f moments of Sm is left out.", "The remaining notes are on the crystal's structure and ground state.", "Sm is calculated as trivalent, with its 4f electrons held in the core, so their moment and levels are left out. Its PAW file is pslibrary's, regenerated with an added f projector that was set by agreement with VASP.", "The ground state's values with spin–orbit coupling are our DFT code's without it, plus the changes that VASP finds in r²SCAN, since our DFT code can't add it with our PAW files that hold 4f electrons in the core."], "caution": "Some of these results are doubtful; see the notes after them.", "structure": {"cell": {"a": 4.214, "c": 9.797}, "sites": [["Sm", "2a", 0, 0, 0], ["Ir", "2a", 0, 0, 0.3444], ["Si", "2a", 0, 0, 0.5836], ["Si", "4b", 0, 0.5, 0.2343]], "relaxed_in": "r²SCAN", "starting_structure": "a calculated one from the Materials Project"}, "values": {"sites": {"Sm": {"Vzz_1e21_V_per_m2": null}, "Ir": {"Vzz_1e21_V_per_m2": -10.1, "asymmetry": 0.0, "Vzz_axis": "along c (towards a neighbouring Si)", "isotope": "191Ir", "quadrupole_coupling_size_MHz": 198, "highest_NQR_line_MHz": 99.2}, "Si1": {"Vzz_1e21_V_per_m2": -4.27, "asymmetry": 0.0}, "Si2": {"Vzz_1e21_V_per_m2": 6.04, "asymmetry": 0.13}}}, "ground_state": {"method": "r²SCAN", "program": "our DFT code", "energy_above_hull_meV_per_atom": 0, "magnetic_order_without_4f_moments": "none"}, "notes_on_the_results": {"notes": ["In 10²¹ V/m², Vzz comes out as +3.37 (asymmetry 0.00) at Sm. That isn't given as a value, since the 4f electrons are frozen as a round shell, which leaves out their own gradient.", "By Löwdin's projections in our DFT code, Ir's d orbitals hold 8.13 electrons, and dxy + dx²−y² − (dxz + dyz)/2 − dz² is −0.04, with z along the axis of Vzz. These counts move charge from anions to cations, so they compare only between sites with like neighbours, and to about 0.03 electron. A positive imbalance makes Vzz more positive, but uneven p orbitals, which aren't counted, often outweigh it.", "The gradient at Ir is less sure than the known error says.", "At Si1 and Si2, a coarser mesh of k-points may change the gradient by up to a quarter, or by 0.04 × 10²¹ V/m² where it is small."]}, "run_times": {"this_property": ["Our DFT code, r²SCAN single point with electric field gradients (5 atoms, 4,800 k-points): 49 s on 4 vCPUs (Intel Xeon).", "Our DFT code, r²SCAN single point with electric field gradients on a coarser k-mesh as a check (5 atoms, 2,025 k-points): 27 s on 4 vCPUs (Intel Xeon).", "Our DFT code, r²SCAN single point (5 atoms, 1,125 k-points): 14 s on 4 vCPUs (AMD EPYC).", "Together these used 6.0 vCPU-minutes."]}}